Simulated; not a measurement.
{"formula": "Pb", "space_group": "Fm-3m", "property": "plasma frequency and Fermi velocity", "method": {"name": "r²SCAN", "program": "The DFT code and BoltzTraP2 26.3.1", "known_error": "In our tests on 28 metals, its plasma frequencies missed the measured ones by 13% in the median and were mostly too high, most of all in the magnets Fe and FeSn, at 1.7 and 2.6 times the measured."}, "notes": ["BoltzTraP2 interpolated the bands from 220 irreducible k-points. The sums over the Fermi surface are at 300 K, without spin–orbit coupling. The plasma frequency is Drude's, unscreened. All electrons are taken to have one mean free path λ, which isn't calculated. Correlations that make electrons heavier are left out."], "structure": {"cell": {"a": 4.996}, "sites": [["Pb", "4a", 0, 0, 0]], "relaxed_in": "r²SCAN", "starting_structure": "a measured one from the Crystallography Open Database"}, "values": {"plasma_frequency_eV": 9.42, "rms_fermi_velocity_1e5_m_per_s": 14.6, "resistivity_times_mean_free_path_1e-16_ohm_m2": 8.19}, "measured": ["The measured plasma energy is 7.36 eV, from a Drude fit to permittivity (assessed by Ordal et al., Applied Optics, 1985)."], "ground_state": {"method": "r²SCAN", "program": "dft", "energy_above_hull_meV_per_atom": 0, "magnetic_order": "none"}, "run_times": {"this_property": ["r²SCAN single point with band energies, 3 runs (1 atom, 11×11×11 k-mesh): from 3 s (bands at 84 k-points) to 5 s (bands at 320 k-points) on 4 vCPUs (AMD EPYC), summing to 11 s.", "BoltzTraP2, band interpolation and Boltzmann transport, 2 runs (1 atom, 2 bands): 7 s (84 irreducible k-points) and 7 s (220 irreducible k-points) on 4 vCPUs (Intel Xeon).", "Together these used 1.7 vCPU-minutes."]}}